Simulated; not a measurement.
{"material": "amorphous SiO₂/largely crystalline HfO₂ with an oxide layer of 75% Tc and 25% Te", "family": "dipole layers between amorphous silica and largely crystalline hafnia", "design": {"dopant": "Te", "codopant": "Tc", "share": 75}, "added_cations_1e14_per_cm2": {"Tc": 5.44, "Te": 1.81}, "method": "Learned potentials made this structure. NEP89 quenched the two films, and PET-MAD relaxed them, and then, with every mass set to 25 u, melted the middle of the stack at 5000 K, held it at 3200 K for 4.5 ps, cooled it to 1400 K in 9 ps and then to 100 K, and relaxed it. r²SCAN at 500 eV (PAW, Γ point, dipole correction) then relaxed it for up to 12 steps, towards 0.12 eV/Å. Atoms tagged 0 stayed where the potentials put them, and those tagged 2 moved as one body. The undoped stacks' and crystalline oxides' values were calculated beforehand in the DFT code, with the same PAW files. A threshold shift is the vacuum step of a blank, which is the same stack with a layer of HfO₂, less this stack's. In trials with Tc alone, no chain of bonds joined the silica to the hafnia in 8 of 11 cells. The shift of such a cell is that of two separate faces with the oxide between them, and not of a bonded gate stack.", "check_against_measurements": "This method missed its check: for six elements, differences between mean shifts were 0.32 V off, where 0.25 was allowed and predicting no change gives 0.44. That supports a large change's direction, and not its size. The other quantities are unchecked. No measured shift was compared for Tc. No measured shift was compared for Te.", "limits": "There is no silicon channel, gate metal or fixed charge, and the layer was put at the interface by hand. The potentials have no explicit long-range electrostatics. PET-MAD's energies favour large dipoles more than r²SCAN's do, so it probably exaggerates differences between layers. The slab's free faces can set its gap. The melt's height is fixed by an assumed volume for each oxide, which the added thickness mostly repeats.", "note": "This is one small glass. Its step scatters from glass to glass by 0.6 to 1.2 V, depending on the layer, so only the mean of many is a prediction. A state's shares are as the DFT code divides it among the atoms, and another division would give other shares.", "zero_of_the_shifts": "The blank only adds HfO₂ to HfO₂, which should shift nothing, yet its vacuum step lies 0.26 ± 0.05 V from that of the stack with no layer, for an unknown cause. So the zero of these shifts is unsure by about that much, and those from the blank were mostly more negative than the measured ones.", "left_out_of_the_mean_because": "the gap was under 0.2 eV", "r2SCAN": {"vacuum_step_hafnia_less_silica_eV": -2.143, "slab_gap_eV": 0.023, "highest_filled_state_shares": {"Si": 0.05, "O": 0.95, "Hf": 0.0, "Tc": 0.0, "Te": 0.0}, "lowest_empty_state_shares": {"Si": 0.0, "O": 0.43, "Hf": 0.04, "Tc": 0.53, "Te": 0.0}, "threshold_shift_V": 1.522, "largest_force_left_eV_per_angstrom": 0.36, "dopants": {"Tc": {"effective_coordination_number": 3.91, "oxygen_bond_angstrom": 1.724, "share_of_its_oxygens_on_Si": 0.08, "share_of_its_oxygens_on_Hf": 0.48}, "Te": {"effective_coordination_number": 3.09, "oxygen_bond_angstrom": 1.927, "share_of_its_oxygens_on_Si": 0.33, "share_of_its_oxygens_on_Hf": 0.5}}, "Si_O_Si_bridges": 45, "oxygens_on_one_Si": 6, "O_O_bonds": 0}, "structure_from_the_learned_potentials": {"cell_angstrom": [10.5, 10.5, 32.0], "elements": "Si O O Si Si O O O O Si O O O Si O Si O Si O O O O Si O Si Si Si Si O O Si O O O Si Si Si Si O O O O Si O O O Si O O O O O O O O Si O O O O O O O O O Si O Si O Si O Si O O O Hf O O Hf O Hf Hf Hf O O Hf Hf O Hf O O O Hf O Hf O O O O O Hf Hf O O Hf O Hf O O O O O O Hf Hf O O Hf O O O O O Hf O Hf O O O Hf O Hf O O O Hf Hf O O Hf O O O O O O O O O O O O Tc O Tc Te O O O Tc O Te O O O O O O O O Tc O O O Tc O Tc", "tags": "011110101110101011011100011100110011010010000101001111111101111000100001212211212121211222211211112122212211112111122122121122222212211212112121111111111111111111111111111111111", "positions_angstrom": [[6.169, 8.598, 8.529], [10.271, 0.021, 12.041], [9.99, 3.216, 9.649], [9.151, 9.968, 10.96], [7.942, 3.497, 14.334], [3.147, 6.063, 6.77], [3.674, 5.183, 10.27], [7.966, 6.501, 6.027], [5.729, 8.139, 10.016], [7.499, 5.311, 11.755], [7.703, 4.642, 13.245], [3.481, 0.656, 8.19], [5.305, 5.822, 16.918], [1.668, 5.991, 7.46], [7.302, 6.902, 11.839], [1.436, 3.488, 6.161], [1.621, 9.57, 13.521], [1.219, 0.413, 12.681], [7.749, 8.847, 8.721], [2.551, 9.402, 15.959], [4.859, 1.157, 10.24], [2.748, 7.254, 11.463], [9.06, 3.06, 6.507], [9.16, 4.525, 7.151], [2.323, 1.757, 8.378], [10.226, 4.233, 10.857], [4.609, 4.615, 11.466], [2.313, 6.079, 10.385], [2.502, 4.258, 5.148], [5.231, 5.897, 5.37], [9.3, 8.373, 8.65], [8.865, 5.088, 10.959], [0.892, 1.212, 8.899], [1.892, 6.64, 8.94], [6.536, 8.274, 11.436], [0.323, 3.099, 13.708], [6.396, 6.218, 6.514], [2.142, 8.553, 14.663], [6.425, 4.864, 7.451], [9.197, 1.808, 7.54], [6.244, 6.202, 19.737], [5.918, 7.503, 7.37], [6.14, 3.351, 6.874], [2.119, 2.193, 6.825], [5.834, 2.175, 7.944], [2.826, 2.652, 9.651], [3.899, 4.96, 5.797], [5.212, 8.291, 12.408], [10.445, 3.09, 5.566], [4.702, 3.563, 6.125], [5.035, 0.55, 12.759], [2.43, 0.93, 11.682], [1.038, 5.185, 10.864], [10.359, 3.327, 12.198], [6.195, 4.587, 11.1], [3.549, 1.896, 10.919], [4.077, 3.127, 11.873], [8.955, 0.757, 9.975], [7.493, 2.953, 5.992], [4.458, 5.714, 12.68], [9.787, 8.677, 10.214], [10.161, 9.18, 7.604], [1.021, 1.643, 13.767], [9.209, 6.753, 8.358], [0.376, 6.528, 6.54], [5.028, 0.92, 8.608], [7.652, 9.491, 11.56], [9.854, 1.72, 9.022], [5.696, 10.062, 8.108], [9.309, 6.097, 6.91], [1.32, 4.409, 7.521], [3.958, 7.274, 12.581], [7.371, 10.168, 25.034], [2.01, 1.48, 19.268], [2.118, 2.433, 26.8], [5.622, 3.804, 25.325], [0.466, 3.715, 21.239], [0.179, 0.871, 21.079], [3.873, 6.388, 26.427], [2.057, 8.826, 23.255], [2.121, 3.803, 25.327], [2.432, 0.329, 17.351], [9.121, 9.054, 25.327], [5.417, 8.722, 23.051], [5.624, 5.242, 26.851], [7.418, 1.947, 22.775], [0.434, 7.651, 22.751], [7.37, 7.642, 24.843], [0.373, 6.389, 26.427], [0.368, 7.641, 24.843], [9.121, 7.684, 26.8], [4.18, 0.775, 18.036], [2.032, 10.484, 20.835], [5.623, 10.493, 26.85], [4.135, 2.367, 19.244], [1.112, 7.256, 15.114], [9.196, 5.07, 19.801], [8.055, 3.065, 21.16], [2.118, 7.683, 26.802], [5.765, 3.311, 19.868], [2.12, 9.053, 25.329], [7.373, 6.389, 26.426], [3.866, 7.641, 24.844], [9.168, 0.985, 23.009], [0.372, 1.14, 26.425], [0.371, 10.167, 25.037], [0.34, 2.225, 22.69], [3.639, 3.503, 21.186], [5.52, 1.012, 22.995], [0.577, 8.832, 21.015], [0.368, 2.391, 24.841], [0.2, 0.018, 17.162], [7.359, 4.107, 15.762], [2.16, 4.85, 21.614], [5.407, 10.036, 21.553], [9.121, 10.492, 26.851], [3.865, 2.391, 24.841], [5.599, 4.654, 21.256], [0.373, 4.918, 25.038], [2.122, 10.492, 26.851], [2.136, 3.554, 23.226], [5.619, 2.434, 26.796], [2.025, 6.304, 22.946], [3.676, 7.656, 22.728], [2.124, 5.241, 26.852], [3.872, 1.14, 26.425], [9.119, 2.434, 26.796], [3.872, 4.917, 25.037], [5.619, 7.684, 26.799], [9.122, 3.805, 25.325], [7.32, 0.259, 21.41], [7.372, 1.14, 26.424], [3.871, 10.167, 25.037], [4.077, 0.989, 20.865], [3.564, 9.001, 21.204], [5.621, 9.055, 25.326], [3.85, 2.183, 22.749], [7.367, 2.393, 24.84], [5.669, 3.567, 23.002], [9.227, 10.024, 21.476], [9.123, 5.243, 26.851], [9.334, 8.839, 23.102], [7.372, 4.92, 25.035], [1.796, 2.212, 16.754], [9.219, 2.163, 18.142], [1.543, 6.408, 20.263], [9.48, 3.137, 14.633], [1.27, 4.378, 14.15], [7.917, 0.231, 16.71], [2.152, 1.071, 22.606], [5.916, 9.021, 19.697], [2.87, 3.947, 18.668], [7.049, 7.713, 19.466], [9.186, 3.548, 23.205], [9.158, 0.496, 17.811], [1.935, 5.537, 15.528], [2.483, 6.996, 17.817], [6.601, 9.797, 14.547], [5.19, 3.1, 17.389], [5.866, 0.758, 14.195], [8.877, 10.107, 19.285], [1.172, 3.258, 18.204], [7.101, 2.15, 14.018], [9.926, 5.928, 22.263], [2.039, 9.391, 18.914], [4.138, 5.998, 21.596], [7.426, 5.447, 21.877], [7.656, 7.727, 17.909], [0.79, 4.891, 16.867], [4.713, 1.102, 15.379], [8.959, 4.668, 21.416], [8.271, 7.975, 20.654], [3.362, 7.68, 14.036], [4.617, 4.091, 14.931], [5.613, 4.309, 16.266], [10.426, 7.584, 18.328], [1.449, 7.643, 18.991]]}, "structure_after_r2SCAN": {"cell_angstrom": [10.5, 10.5, 32.0], "elements": "Si O O Si Si O O O O Si O O O Si O Si O Si O O O O Si O Si Si Si Si O O Si O O O Si Si Si Si O O O O Si O O O Si O O O O O O O O Si O O O O O O O O O Si O Si O Si O Si O O O Hf O O Hf O Hf Hf Hf O O Hf Hf O Hf O O O Hf O Hf O O O O O Hf Hf O O Hf O Hf O O O O O O Hf Hf O O Hf O O O O O Hf O Hf O O O Hf O Hf O O O Hf Hf O O Hf O O O O O O O O O O O O Tc O Tc Te O O O Tc O Te O O O O O O O O Tc O O O Tc O Tc", "tags": "011110101110101011011100011100110011010010000101001111111101111000100001212211212121211222211211112122212211112111122122121122222212211212112121111111111111111111111111111111111", "positions_angstrom": [[6.169, 8.598, 8.529], [10.244, 0.065, 12.035], [9.982, 3.212, 9.659], [9.132, 9.986, 10.958], [7.937, 3.495, 14.211], [3.147, 6.063, 6.77], [3.693, 5.21, 10.268], [7.966, 6.501, 6.027], [5.707, 8.157, 10.014], [7.513, 5.368, 11.748], [7.722, 4.772, 13.271], [3.481, 0.656, 8.19], [5.22, 5.768, 16.596], [1.668, 5.991, 7.46], [7.306, 6.954, 11.818], [1.436, 3.488, 6.161], [1.594, 9.588, 13.485], [1.197, 0.448, 12.672], [7.749, 8.847, 8.721], [2.4, 9.445, 15.953], [4.85, 1.161, 10.247], [2.726, 7.252, 11.477], [9.06, 3.06, 6.507], [9.16, 4.525, 7.151], [2.323, 1.757, 8.378], [10.222, 4.243, 10.855], [4.616, 4.644, 11.474], [2.315, 6.082, 10.384], [2.502, 4.258, 5.148], [5.231, 5.897, 5.37], [9.299, 8.368, 8.665], [8.872, 5.118, 10.95], [0.892, 1.212, 8.899], [1.892, 6.64, 8.94], [6.512, 8.308, 11.429], [0.307, 3.13, 13.718], [6.396, 6.218, 6.514], [2.086, 8.573, 14.639], [6.425, 4.864, 7.451], [9.197, 1.808, 7.54], [6.004, 6.239, 19.776], [5.918, 7.503, 7.37], [6.14, 3.351, 6.874], [2.119, 2.193, 6.825], [5.834, 2.175, 7.944], [2.828, 2.668, 9.638], [3.899, 4.96, 5.797], [5.192, 8.31, 12.407], [10.445, 3.09, 5.566], [4.702, 3.563, 6.125], [4.957, 0.548, 12.877], [2.414, 0.977, 11.688], [1.05, 5.17, 10.857], [10.336, 3.356, 12.211], [6.206, 4.618, 11.128], [3.544, 1.921, 10.913], [4.088, 3.149, 11.862], [8.941, 0.758, 9.955], [7.493, 2.953, 5.992], [4.453, 5.736, 12.694], [9.76, 8.684, 10.233], [10.206, 9.144, 7.633], [0.996, 1.668, 13.775], [9.209, 6.753, 8.358], [0.376, 6.528, 6.54], [5.028, 0.92, 8.608], [7.618, 9.539, 11.542], [9.854, 1.72, 9.022], [5.696, 10.062, 8.108], [9.309, 6.097, 6.91], [1.32, 4.409, 7.521], [3.938, 7.293, 12.591], [7.107, 10.249, 25.1], [1.695, 1.54, 19.281], [1.853, 2.514, 26.866], [5.357, 3.885, 25.391], [0.248, 3.777, 21.319], [-0.069, 0.912, 21.144], [3.609, 6.469, 26.493], [1.823, 8.912, 23.319], [1.856, 3.884, 25.393], [2.137, 0.336, 17.368], [8.856, 9.135, 25.393], [5.159, 8.802, 23.113], [5.359, 5.323, 26.917], [7.066, 2.0, 22.859], [0.204, 7.766, 22.831], [7.105, 7.723, 24.909], [0.109, 6.47, 26.493], [0.104, 7.722, 24.909], [8.856, 7.765, 26.866], [3.863, 0.873, 17.992], [1.779, 10.556, 20.875], [5.358, 10.574, 26.916], [3.813, 2.44, 19.258], [1.058, 7.262, 15.065], [8.817, 5.08, 20.013], [7.342, 3.325, 21.39], [1.854, 7.764, 26.868], [5.414, 3.436, 19.764], [1.856, 9.134, 25.395], [7.108, 6.47, 26.492], [3.601, 7.722, 24.91], [8.872, 1.124, 23.003], [0.107, 1.221, 26.491], [0.106, 10.248, 25.103], [0.091, 2.309, 22.726], [3.384, 3.546, 21.217], [5.205, 1.052, 23.049], [0.358, 8.845, 21.004], [0.103, 2.472, 24.907], [-0.084, -0.068, 17.125], [7.119, 3.799, 15.63], [1.922, 4.904, 21.67], [5.114, 10.089, 21.601], [8.856, 10.573, 26.917], [3.6, 2.472, 24.907], [5.428, 4.636, 21.304], [0.108, 4.999, 25.104], [1.857, 10.572, 26.917], [1.902, 3.64, 23.298], [5.354, 2.515, 26.862], [1.768, 6.396, 22.96], [3.45, 7.691, 22.792], [1.859, 5.322, 26.918], [3.607, 1.221, 26.491], [8.854, 2.515, 26.862], [3.607, 4.998, 25.103], [5.354, 7.765, 26.865], [8.857, 3.886, 25.391], [7.026, 0.315, 21.46], [7.107, 1.222, 26.49], [3.606, 10.248, 25.103], [3.794, 1.04, 20.88], [3.301, 9.035, 21.258], [5.356, 9.136, 25.392], [3.572, 2.267, 22.812], [7.102, 2.474, 24.906], [5.324, 3.616, 23.115], [8.932, 10.12, 21.531], [8.858, 5.324, 26.917], [9.102, 8.965, 23.143], [7.108, 5.001, 25.101], [1.46, 2.21, 16.758], [8.897, 2.135, 17.878], [1.26, 6.432, 20.295], [9.458, 3.189, 14.641], [1.252, 4.41, 14.168], [7.63, -0.011, 16.742], [1.888, 1.15, 22.651], [5.636, 9.049, 19.76], [2.538, 3.989, 18.651], [6.779, 7.759, 19.502], [8.945, 3.664, 23.238], [8.879, 0.44, 17.759], [1.833, 5.561, 15.573], [2.101, 7.115, 17.894], [6.91, 9.782, 14.279], [4.862, 3.176, 17.356], [6.13, 0.743, 14.055], [8.662, 10.23, 19.332], [0.858, 3.294, 18.177], [7.279, 2.134, 13.559], [9.653, 6.079, 22.4], [1.768, 9.459, 18.967], [3.965, 6.018, 21.722], [7.092, 5.713, 22.093], [7.332, 7.787, 17.927], [0.591, 4.927, 16.821], [5.354, 1.203, 15.477], [8.58, 4.844, 21.658], [8.03, 8.058, 20.648], [3.333, 7.712, 14.046], [4.341, 3.945, 14.804], [5.388, 4.175, 16.094], [10.065, 7.657, 18.467], [1.095, 7.725, 19.105]]}, "run_times": ["melt and quench of 2 cells with the learned potential PET-MAD, 64 runs (177 atoms): 2,347 to 5,969 s each on 4 vCPUs (AMD EPYC, Intel Xeon).", "r²SCAN relaxation, 125 runs (177 atoms): 145 to 1,381 s each on 16 vCPUs (AMD EPYC, Intel Xeon).", "HSE06 single point, 3 runs (177 atoms): 746 to 1,164 s each on 16 vCPUs (AMD EPYC)."]}